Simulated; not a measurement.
{"formula": "CaYIn2Te4", "space_group": "P2/m", "property": "relaxed structure and formation energy", "method": {"name": "r²SCAN+rVV10", "program": "dft"}, "notes": ["A learned potential took the relaxation's first steps, and DFT finished it. No distortion of lower symmetry was looked for, except any that an order of spins or orbitals brings, so the crystal may be unstable against one.", "The values with spin–orbit coupling rest on a further run, with no atom moved. All the others leave it out.", "The hull is built from a list of measured and predicted phases of these elements, in the same method. Most of those were relaxed by a learned potential and then loosely by DFT, which in a few left the potential's cell as it was.", "In our tests the cohesive energies of 22 transition metals missed by 0.4 eV per atom on average, and a compound carries its elements' errors in proportion.", "The states at the Fermi level are averaged over about 0.1 eV.", "A label such as In1 counts that element's sites, in the structure's order.", "Our list of phases has no other structure of this formula, so none was compared."], "structure": {"cell": {"a": 7.697, "b": 4.384, "c": 8.021, "beta": 108.28}, "sites": [["Ca", "1a", 0, 0, 0], ["Y", "1e", 0.5, 0.5, 0], ["In", "1f", 0, 0.5, 0.5], ["In", "1g", 0.5, 0, 0.5], ["Te", "2m", 0.2643, 0, 0.7655], ["Te", "2n", 0.2579, 0.5, 0.2411]], "relaxed_in": "r²SCAN+rVV10", "before_relaxation": {"source": "a calculated one from the Alexandria database", "space_group": "P2/m", "cell": {"a": 7.792, "b": 4.443, "c": 8.104, "beta": 108.29}, "sites": [["Ca", "1a", 0, 0, 0], ["Y", "1e", 0.5, 0.5, 0], ["In", "1f", 0, 0.5, 0.5], ["In", "1g", 0.5, 0, 0.5], ["Te", "2m", 0.267, 0, 0.7689], ["Te", "2n", 0.2576, 0.5, 0.2375]]}}, "values": {"formation_energy_eV_per_atom": -1.087, "energy_above_hull_meV_per_atom": 86, "cohesive_energy_eV_per_atom": 3.82, "band_gap_eV": 0.0, "states_at_fermi_level_per_eV_per_atom": 0.45, "unenhanced_sommerfeld_coefficient_mJ_per_K2_per_mol_of_atoms": 1.07, "density_g_per_cm3": 5.61, "volume_Å3_per_atom": 32.13, "magnetic_order": "none", "formation_energy_with_spin_orbit_eV_per_atom": -1.079, "band_gap_with_spin_orbit_eV": 0.0, "states_at_fermi_level_with_spin_orbit_per_eV_per_atom": 0.45, "dimensions_of_bonding": 3, "is_polar": false, "nearest_neighbours_Å": {"Y–Te": 3.08, "Ca–Te": 3.17, "In–Te": 3.19}, "neighbours": {"Ca": "6 Te at 3.17 Å [CaTe₆ octahedron]", "Y": "6 Te at 3.08 Å [YTe₆ octahedron]", "In1": "6 Te (4 at 3.28 and 2 at 3.29 Å) [InTe₆ octahedron, angles 84 to 96°]", "In2": "6 Te (4 at 3.19 and 2 at 3.20 Å) [InTe₆ octahedron, angles 84 to 96°]", "Te1": "2 Y at 3.08 Å, 1 Ca at 3.17 Å and 3 In (1 at 3.20 and 2 at 3.28 Å)", "Te2": "1 Y at 3.08 Å, 2 Ca at 3.17 Å and 3 In (2 at 3.19 and 1 at 3.29 Å)"}, "lowest_mixture_of_other_formulas": [{"formula": "In4Te3", "space_group": "Pnnm", "share_of_atoms": 0.438, "formation_energy_eV_per_atom": -0.377, "structure_is_from": "the Materials Project"}, {"formula": "Y2Te3", "space_group": "Fddd", "share_of_atoms": 0.312, "formation_energy_eV_per_atom": -1.685, "structure_is_from": "the Materials Project"}, {"formula": "CaTe", "space_group": "Fm-3m", "share_of_atoms": 0.25, "formation_energy_eV_per_atom": -1.927, "structure_is_from": "the Materials Project"}], "energy_above_that_mixture_meV_per_atom": 86}, "notes_on_the_results": {"notes": ["Through its 6 Te, Ca shares edges with 2 Ca, 4 Y and 6 In, and corners with 6 In. Through its 6 Te, Y shares edges with 4 Ca, 2 Y and 6 In, and corners with 6 In. Through its 6 Te, In1 shares edges with 4 Ca, 2 Y and 6 In, and corners with 6 Y. Through its 6 Te, In2 shares edges with 2 Ca, 4 Y and 6 In, and corners with 6 Ca.", "The formation energy is relative to fcc Ca, hcp Y (ferromagnetic in r²SCAN+rVV10, unlike the real metal; the moments lower that metal by about 40 meV per Y atom), fcc In and trigonal Te.", "No lower state came from starting with parallel or opposed spins."], "on_the_method": {"known_error": "On compounds with a large volume per atom in our tests, it missed measured formation enthalpies by 0.06 eV per atom and volumes by 1.7% on average. Its competing phases and elements may have used any of our builds. Put on one zero, their energies agreed within 0.13 meV per atom in nine of ten, but about one magnetic run in fifty ended in another state."}}, "run_times": {"relaxation_and_ground_state": ["The learned potential PET-MAD, first guess at the structure, which DFT may not use (8 atoms): 13 s on 4 vCPUs (AMD EPYC).", "r²SCAN+rVV10 single point, 5 runs (8 atoms): from 12 s (140 k-points, light settings) to 14 s (36 k-points, spin-polarised) on 4 vCPUs (AMD EPYC), summing to 64 s.", "r²SCAN+rVV10 single point, 7 runs (spin-polarised, light settings): from 7 s (8 atoms, 120 k-points) to 19 s (16 atoms, 70 k-points) on 16 vCPUs (AMD EPYC), summing to 91 s.", "r²SCAN+rVV10 relaxation, 2 runs (8 atoms): 13 s (144 k-points, 6 steps) and 22 s (378 k-points, 5 steps) on 16 vCPUs (AMD EPYC).", "r²SCAN+rVV10 single point with band energies (8 atoms, 168 k-points, bands at 261 k-points): 14 s on 16 vCPUs (AMD EPYC).", "r²SCAN+rVV10 single point with density of states (8 atoms, 80 k-points, 640-point k-mesh for the density of states): 11 s on 16 vCPUs (AMD EPYC).", "r²SCAN+rVV10+SOC single point with density of states (8 atoms, 80 k-points, 640-point k-mesh for the density of states): 35 s on 16 vCPUs (AMD EPYC).", "Together these used 55 vCPU-minutes."]}}